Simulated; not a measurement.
{"formula": "PtIn2", "space_group": "C2/m", "property": "orbital make-up of the electronic states", "method": {"name": "r²SCAN, with Löwdin's projections of the states", "program": "our DFT code", "known_error": "In our tests on 61 crystals, our DFT code and VASP agreed within 0.05 eV on a centre and 1 point on a share nine times in ten, but another choice of orbitals often changes a share by 10 to 60% of itself, and typically moves a centre by 0.1 eV, or by 0.3 for an early metal's d and 0.7 for a metal's p."}, "notes": ["Our DFT code projects the states on free atoms' orbitals, made orthogonal by Löwdin's method, and our own script averages over energy, so counts and shares are approximate.", "A shell's centre is the mean energy of the middle 80% of its filled states, over all its element's atoms, and its marks are the means around their 10% and 90% points. Its count includes its share of the bonds, so a formally empty shell has one too.", "Energies are from the Fermi level, and states are counted down to −12 eV, or −17 for In 5s and In 5p. A shell may have gaps between its marks, so its centre is a mean and needn't be a level. Weight in a distant band can pull a mark far out, and the centre too.", "Densities of states are of both spins, and are converged to about 5%, except beside narrow peaks and in dips. Those at the Fermi level are averaged over about 0.1 eV, so beside a steep edge they take in its tail.", "The rest of the states lies in shells that aren't named, such as most elements' outer s, or in no orbital, as between the atoms. Most metals' empty p shells aren't projected on, so their neighbours' counts and shares take in part of that weight.", "These states are calculated without spin–orbit coupling, which would split In 5p and Pt 5d."], "values": {"filled_shells": {"Pt 5d": {"electrons_per_atom": 9.0, "centre_eV": -3.51, "lower_mark_eV": -5.1, "upper_mark_eV": -2.0}, "In 5s": {"electrons_per_atom": 1.1, "centre_eV": -5.61, "lower_mark_eV": -8.9, "upper_mark_eV": -1.2}, "In 5p": {"electrons_per_atom": 1.9, "centre_eV": -3.79, "lower_mark_eV": -8.0, "upper_mark_eV": -0.7}}, "states_at_the_fermi_level_per_eV_per_atom": 0.33, "mean_states_per_eV_per_atom_in_ranges_from_the_fermi_level": {"−1.5 to 0 eV": 0.39, "−0.3 to 0 eV": 0.31, "0 to 0.3 eV": 0.29, "0 to 1.5 eV": 0.3}, "shares_at_the_fermi_level_percent": {"In 5p": 58, "Pt 5d": 18, "In 5s": 16, "the rest": 8}, "states_at_the_fermi_level_per_eV_per_atom_of_its_element": {"Pt 5d": 0.18, "In 5s": 0.077, "In 5p": 0.28}}, "structure": {"cell": {"a": 9.71, "b": 3.82, "c": 7.64, "beta": 117.76}, "sites": [["Pt", "4i", 0.1443, 0, 0.182], ["In", "4i", 0.1619, 0, 0.5677], ["In", "4i", 0.4067, 0, 0.1216]], "relaxed_in": "r²SCAN", "starting_structure": "a calculated one from the Alexandria database"}, "ground_state": {"method": "r²SCAN", "program": "our DFT code", "energy_above_hull_meV_per_atom": 105, "magnetic_order": "none"}, "notes_on_the_results": {"notes": ["Within 1.5 eV of the Fermi level the density of states, per eV and atom and averaged over about 0.1 eV, is highest (0.49) at the lower end of that range. Within 1.5 eV of the Fermi level it is lowest (0.27) at +1.20 eV.", "The remaining notes are on the crystal's structure and ground state.", "The crystal lies 105 meV per atom above another structure of this formula, a measured one (COD 9009697) in space group Fm-3m."]}, "run_times": {"this_property": ["Our DFT code, r²SCAN single point with density of states (6 atoms, 11×11×11 k-mesh, 19×19×19 k-mesh for the density of states): 40 s on 16 vCPUs (AMD EPYC)."]}}